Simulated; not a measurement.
{"formula": "MgHg3Se4", "space_group": "P-43m", "property": "lattice thermal conductivity", "of": {"temperature_K": 600}, "method": {"name": "the phonons' Boltzmann equation with three-phonon, four-phonon and isotope scattering, and wave-like tunnelling between branches, on forces from r²SCAN+rVV10", "program": "The DFT code, phono3py 4.13 and FourPhonon 1.3, with our own scripts for the force constants", "known_error": "In our tests near 300 K, some in PBEsol, crystals that were too anharmonic for this method or had imaginary modes came out at 0.3 to 4 times the measured value."}, "notes": ["Mg and Hg are ordered here on sites with like surroundings, over which a real sample may mix them at random. The conductivity is the ordered model's. Scattering by disorder is left out, so the disordered alloy's may be several times lower, above all where it mixes unlike masses.", "Wavevectors q are in the reciprocal axes of the conventional cell.", "The values leave out spin–orbit coupling.", "The remaining notes are on the crystal's structure and ground state.", "The ground state's two gaps alone don't show whether spin–orbit coupling has inverted the bands."], "caution": "Some of these results are doubtful; see the notes after them.", "structure": {"cell": {"a": 6.089}, "sites": [["Mg", "1a", 0, 0, 0], ["Hg", "3c", 0, 0.5, 0.5], ["Se", "4e", 0.2437, 0.2437, 0.2437]], "relaxed_in": "r²SCAN+rVV10", "starting_structure": "a calculated one, made by putting other elements into a structure from the Materials Project or the Crystallography Open Database and relaxing it with the learned potential PET-OMat"}, "values": {"conductivity_W_per_m_K": null}, "ground_state": {"method": "r²SCAN+rVV10", "program": "dft", "energy_above_hull_meV_per_atom": 37, "magnetic_order": "none"}, "notes_on_the_results": {"notes": ["The conductivity isn't settled, since in displacements as large as thermal motion's at 600 K the cubic forces are 37.4% of the harmonic ones, and we trust force constants of the lattice at rest only up to 30%. The fitted force constants give no imaginary phonon.", "Its phonons' widths are on average 35.5% of their frequencies, counting none as over 100%, where we trust this perturbation theory only up to 8%. Without four-phonon scattering, whose calculated rates are unsure once they are so high, the mean width would be 10.9%. The solution itself came to 0.26 W/(m K), as a mean over directions. That and the figures below may be far off, and count as no values. In our tests, crystals that were too anharmonic mostly came out at 0.4 to 0.9 times their measured conductivities, but CuI at 4 times. The force constants were fitted to the forces in 78 randomly displaced supercells, without the long-range forces of Born charges, for which the crystal's gap in r²SCAN+rVV10 is too narrow.", "The heat capacity is 1.45 MJ/(m³ K). In displacements as large as classical thermal motion's, the cubic forces are 37% of the harmonic ones. The strongest bonds set that figure, which says little of a loosely held atom. Over all the modes, most of which carry little heat, the phonons' widths are on average 35.5% of their frequencies, and would be 10.9% without four-phonon scattering. Four-phonon collisions make 70% of the scattering of those that carry the heat.", "Half of the heat is carried by phonons below 44 cm⁻¹, and nine tenths below 76, in a spectrum that reaches 292 and whose widest gap runs from 180 to 274. Half is carried by free paths of over 0.69 nm, in modes that hold 2.4% of the heat capacity. Half is carried by phonons that are faster than 1.2 km/s, and half by those that live longer than 0.55 ps. These medians follow whichever modes still carry the heat, so more scattering can raise them.", "By frequency, in steps of 20 cm⁻¹ from zero, the shares of the heat are 24, 20, 25, 21, 0, 2, 0 and 2%, with 4% above 160. By branch, counted from the lowest at each wavevector, the first 6 carry 3, 4, 6, 4, 4 and 18%, and the other 18 together 60%.", "These are the 8 modes with the largest shares of the heat on this mesh of 1,331 wavevectors, each with its number of equivalent wavevectors, its frequency, speed and lifetime, and their joint share: branch 6 at q = (1/11, 0, 0), ×6, 15 cm⁻¹, 2.8 km/s, 4.3 ps, 9.7%; branch 9 at q = (3/11, 2/11, 1/11), ×48, 62 cm⁻¹, 2.1 km/s, 0.55 ps, 3.2%; branch 6 at q = (1/11, 1/11, 0), ×12, 22 cm⁻¹, 2.6 km/s, 0.92 ps, 3.1%; branch 9 at q = (2/11, 2/11, 1/11), ×24, 55 cm⁻¹, 2.4 km/s, 0.69 ps, 2.7%; branch 9 at q = (3/11, 1/11, 1/11), ×24, 56 cm⁻¹, 2.2 km/s, 0.69 ps, 2.4%; branch 9 at q = (4/11, 2/11, 1/11), ×48, 68 cm⁻¹, 1.5 km/s, 0.73 ps, 2.3%; branch 9 at q = (3/11, 1/11, 0), ×24, 53 cm⁻¹, 2.2 km/s, 0.65 ps, 2.1%; branch 9 at q = (2/11, 1/11, 1/11), ×24, 48 cm⁻¹, 2.4 km/s, 0.46 ps, 1.8%. The modes nearest Γ also stand for the longer waves that the mesh misses, so their shares, and those of the lowest frequencies, depend on the mesh. The four-phonon rates are sampled at random, so the lifetime and share of a mode that is scattered mostly that way can be far off.", "It would be 109% higher without four-phonon scattering, the same with one isotope of each element, and the same by relaxation times, which treat every collision as resisting the flow. Tunnelling between modes gives 80% of it, or 0.21 W/(m K), which is left out of the shares of the heat above. In grains of 100 nm, whose walls scatter every phonon, it is 0.26 W/(m K), or 100% as much. Of the heat in those grains, tunnelling aside, half is carried below 44 cm⁻¹ and nine tenths below 77, and the lowest three branches carry 14%. Tunnelling isn't calculated again for the mean values without four-phonon scattering, with one isotope of each element and in grains, but is held at 0.21 W/(m K).", "By the fitted force constants, the lowest optical mode at Γ is 7 cm⁻¹, with 85% of its kinetic energy on Hg and 15% on Se; and the lowest mode of the waves that double the cell, at R, is 14 cm⁻¹, with 80% of its kinetic energy on Hg and 20% on Se. Under 40 cm⁻¹ the fit can be off by tens of cm⁻¹, and can hide a weak instability.", "At 600 K its phonons are strongly damped. Heat then also shifts their frequencies, which is left out, and can change the value by a third or more.", "In its harmonic spectrum, by frozen waves, a mode at Γ or on the zone's boundary is too soft, beside the calculation's noise, to be sure of its frequency or that it's real.", "The remaining notes are on the crystal's structure and ground state.", "In r²SCAN+rVV10, a gap as narrow as this crystal's is often half the real one, or less."]}, "run_times": {"this_property": ["Drawing of randomly displaced supercells: 1 s on 4 vCPUs (Intel Xeon).", "r²SCAN+rVV10 single point, 15 runs: from 3 s (32 atoms, 24 k-points) to 5 s (40 atoms, 24 k-points) on one H100 GPU, summing to 56 s.", "r²SCAN+rVV10 single point, 33 runs: from 33 s (24 atoms, 3×3×3 k-mesh) to 3.8 min (40 atoms, 24 k-points) on 4 vCPUs, summing to 45 min.", "r²SCAN+rVV10 single point, 34 runs: from 12 s (24 atoms, 3×3×3 k-mesh) to 71 s (40 atoms, 24 k-points) on 16 vCPUs, summing to 15 min.", "phono3py and FourPhonon, phonon Boltzmann transport with three-phonon scattering and randomly sampled four-phonon processes, after a fit of force constants to given forces (8 atoms, 1,331 three-phonon q-points): 64 s on 16 vCPUs (AMD EPYC).", "Together these used 7.3 vCPU-hours and 56 s of an H100."]}}